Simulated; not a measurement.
{"formula": "SrTcTeO6", "space_group": "P312", "property": "magnetic ground state among collinear orders", "method": {"name": "r²SCAN", "program": "dft", "known_error": "On insulators without a U in our tests, it told rightly whether a magnet has a net moment or is an antiferromagnet in 124 of 135, missed measured ordered moments by 0.4 μB on average, and gave an order to 9 of 22 that really have none. Its competing phases and elements may have used any of our builds. Put on one zero, their energies agreed within 0.13 meV per atom in nine of ten, but about one magnetic run in fifty ended in another state."}, "notes": ["The moments are spins alone, and a site's is that within a sphere whose radius is about 0.4 of its atom's shortest bond. That holds only a third to three quarters of a 4d or 5d ion's spin.", "The values with spin–orbit coupling rest on a further run, with no atom moved and the spins started along c. All the others leave it out."], "caution": "Some of these results are doubtful; see the notes after them.", "structure": {"cell": {"a": 5.265, "c": 5.353}, "sites": [["Sr", "1a", 0, 0, 0], ["Tc", "1d", "1/3", "2/3", 0.5], ["Te", "1f", "2/3", "1/3", 0.5], ["O", "6l", 0.3785, 0.0104, 0.7014]], "relaxed_in": "r²SCAN", "starting_structure": "a calculated one from the Alexandria database"}, "values": {"magnetic_order": "antiferromagnetic", "kind_of_order_is_decided_in_this_method": true, "net_moment_μB_per_formula_unit": 0.0, "site_moments_μB": {"Tc": [1.69, -1.69], "O": [0.05, -0.05]}, "with_spin_orbit": {"sizes_of_spin_moments_μB": {"Tc": 1.68}}, "without_it_on_the_same_k_points": {"sizes_of_spin_moments_μB": {"Tc": 1.69}}, "list_of_orders": [{"order": "the ground state's order (spins opposed in 2/3 of the Tc–Tc pairs at 5.27 Å and all at 5.35 Å)", "energy_meV_per_magnetic_atom": -28}, {"order": "spins opposed in 2/3 of the Tc–Tc pairs at 5.27 Å and none at 5.35 Å", "energy_meV_per_magnetic_atom": -28}, {"order": "spins opposed in none of the Tc–Tc pairs at 5.27 Å and all at 5.35 Å", "energy_meV_per_magnetic_atom": -0.5}, {"order": "parallel spins", "energy_meV_per_magnetic_atom": 0}]}, "ground_state": {"method": "r²SCAN", "program": "dft", "energy_above_hull_meV_per_atom": 2}, "notes_on_the_results": {"notes": ["By their coarse meshes of k-points, the list's energies can be several meV off.", "Spins are opposed in 2/3 of the Tc–Tc pairs at 5.27 Å and in all at 5.35 Å. The spins form alternating (101) layers, 3.5 Å apart.", "This is the lowest state found from five collinear starts. The list's distances and energies, per Tc, are from rougher runs with fewer k-points, on the structure relaxed from parallel spins. With the two compared states relaxed and with the full k-points, this state lies 29 meV per Tc below parallel spins. The list leaves out the state without moments, which lies at +1351.", "By our own fit to the orders' energies, the Tc–Tc pairs at 5.27 Å favour opposed spins, yet this order has 1/3 of them parallel. So a non-collinear order, which this search leaves out, is likely to be lower.", "Without a U, the gap in r²SCAN of a compound with moments on an open d shell can be several times too narrow."]}}